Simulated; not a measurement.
{"series": "Ti(CH3)2Cp2* → Ti(CH3)Cp2* + CH3* (Cp is cyclopentadienyl, C5H5), on the clean faces of conductors", "what_changes": "the face", "about": "These values are gathered from the members' own records, and the series may have further members that aren't given here. A pair of members is compared in the methods that have both. The methods disagree on it if two put it in opposite orders, each by more than any stated margin, and it's otherwise too close to tell if one is within that margin. Signs are counted likewise. A percentage is null where the mean size is within the margin. Agreement between methods doesn't show that they're right.", "quantities": [{"quantity": "the reaction's energy, in eV", "methods_and_checks": ["Plane-wave PAW DFT. rev-vdW-DF2 made the structures and vibrations, from starts that learned potentials proposed, and r²SCAN+rVV10, optB88-vdW and RPBE are single points on those structures. optB88-vdW is close kin to rev-vdW-DF2, so their agreement shows little, and RPBE has no dispersion, so it binds large fragments too weakly. A star marks what is adsorbed. Each fragment is alone in its cell on a clean face, where a film that grows is crowded and rough. Energies are electronic, with no zero-point energy unless they say so. Against 9 binding energies of H, O and small molecules on Ru, Rh and Ir, derived from measurements, the mean absolute error was 0.33 eV (29% of the mean size) in rev-vdW-DF2, 0.49 (43%) in r²SCAN+rVV10, 0.33 (29%) in optB88-vdW and 0.29 (25%) in RPBE. In rev-vdW-DF2, all of them were too strong. RPBE's error is mostly that of NH₃ and two alkanes, which it binds too weakly or not at all. In rev-vdW-DF2, 7 differences between them of over 0.2 eV (0.61 on average) were 25% off, and 100% had the right sign. So rev-vdW-DF2 missed our pass mark (0.2 eV and 25%, with differences under 50% off and 85% right in sign). Trends between faces are barely tested. No measured case had a halogen, a precursor or a large ligand, or was on Mo or a compound. In all 26 whole reactions that were checked against tabulated enthalpies (of metal halides, carbonyls and RuO₄), all four methods put the way from the gaseous precursor to the film too far uphill, by a mean 1.6 to 1.9 eV a molecule (47% to 57% of the mean size). Their spread doesn't show this error, and how it's shared among the steps is unknown."], "members": [{"member": "Al₃Ti(110)", "note": "Ti(CH3)2Cp2* is taken as it lands from the gas, with no full bond from its Ti to the slab. A form with one may be much lower, and may be the one in which it lands on another face.", "rev-vdW-DF2": -0.39, "r²SCAN+rVV10": -0.26, "optB88-vdW": -0.34, "RPBE": 0.06}, {"member": "C49-TiSi₂(021)", "note": "Ti(CH3)2Cp2* is taken as it lands from the gas, with no full bond from its Ti to the slab. A form with one may be much lower, and may be the one in which it lands on another face.", "rev-vdW-DF2": -0.61, "r²SCAN+rVV10": -0.84, "optB88-vdW": -0.54, "RPBE": -0.62}, {"member": "C54-TiSi₂(111)", "note": "Ti(CH3)2Cp2* is taken as it lands from the gas, with no full bond from its Ti to the slab. A form with one may be much lower, and may be the one in which it lands on another face.", "rev-vdW-DF2": -0.83, "r²SCAN+rVV10": -0.86, "optB88-vdW": -0.74, "RPBE": -0.53}, {"member": "C54-TiSi₂(131)", "note": "Ti(CH3)2Cp2* is taken as it lands from the gas, with no full bond from its Ti to the slab. A form with one may be much lower, and may be the one in which it lands on another face. Ti(CH3)Cp2* has a ring that lies on the slab, and holds its Ti by only one carbon, so it's well on the way to splitting.", "rev-vdW-DF2": -1.23, "r²SCAN+rVV10": -1.17, "optB88-vdW": -1.11, "RPBE": -0.49}, {"member": "TiN(100)", "note": "Ti(CH3)2Cp2* is taken as it lands from the gas, with no full bond from its Ti to the slab. A form with one may be much lower, and may be the one in which it lands on another face.", "rev-vdW-DF2": -0.43, "r²SCAN+rVV10": -0.63, "optB88-vdW": -0.47, "RPBE": 0.65}, {"member": "TiSi(210)", "note": "Ti(CH3)2Cp2* is taken as it lands from the gas, with no full bond from its Ti to the slab. A form with one may be much lower, and may be the one in which it lands on another face.", "rev-vdW-DF2": -0.55, "r²SCAN+rVV10": -0.5, "optB88-vdW": -0.41, "RPBE": 0.1}, {"member": "Ti₅Si₃(0001)", "note": "Ti(CH3)2Cp2* is taken as it lands from the gas, with no full bond from its Ti to the slab. A form with one may be much lower, and may be the one in which it lands on another face. Ti(CH3)2Cp2* has no spin in r²SCAN+rVV10, which would make the slab a stronger magnet. Its energy includes rev-vdW-DF2's change with spin less the clean slab's, of -0.02 eV. Ti(CH3)2Cp2* had the program's warning on its electronic state: unconfirmed state. Ti(CH3)Cp2* has no spin in r²SCAN+rVV10, which would make the slab a stronger magnet. Its energy includes rev-vdW-DF2's change with spin less the clean slab's, of -0.02 eV. Ti(CH3)Cp2* had the program's warning on its electronic state: unconfirmed state. Ti(CH3)Cp2* has a ring that lies on the slab, and holds its Ti by only one carbon, so it's well on the way to splitting. CH3* has no spin in r²SCAN+rVV10, which would make the slab a stronger magnet. Its energy includes rev-vdW-DF2's change with spin less the clean slab's, of -0.03 eV. CH3* had the program's warning on its electronic state: unconfirmed state.", "rev-vdW-DF2": -3.15, "r²SCAN+rVV10": -3.1, "optB88-vdW": -2.8, "RPBE": -1.8}], "agreement": {"margin": 0.05, "all methods but RPBE": {"on_each_member's_sign": {"agree": 7, "disagree": 0}, "on_each_pair's_order": {"agree": 18, "disagree": 1, "too_close_to_tell": 2}}, "all methods": {"on_each_member's_sign": {"agree": 4, "disagree": 3}, "on_each_pair's_order": {"agree": 15, "disagree": 4, "too_close_to_tell": 2}}, "r²SCAN+rVV10 against rev-vdW-DF2": {"on_each_member's_sign": {"agree": 7, "disagree": 0}, "on_each_pair's_order": {"agree": 18, "disagree": 1, "too_close_to_tell": 2}, "mean_difference": -0.0243, "mean_absolute_difference_as_percent_of_the_mean_size": 10.4, "mean_absolute_difference_in_changes_between_members_as_percent_of_their_mean_size": 16.5}, "optB88-vdW against rev-vdW-DF2": {"on_each_member's_sign": {"agree": 7, "disagree": 0}, "on_each_pair's_order": {"agree": 19, "disagree": 1, "too_close_to_tell": 1}, "mean_difference": 0.111, "mean_absolute_difference_as_percent_of_the_mean_size": 12.0, "mean_absolute_difference_in_changes_between_members_as_percent_of_their_mean_size": 13.8}, "RPBE against rev-vdW-DF2": {"on_each_member's_sign": {"agree": 4, "disagree": 3}, "on_each_pair's_order": {"agree": 16, "disagree": 2, "too_close_to_tell": 3}, "mean_difference": 0.651, "mean_absolute_difference_as_percent_of_the_mean_size": 63.7, "mean_absolute_difference_in_changes_between_members_as_percent_of_their_mean_size": 58.4}}}, {"quantity": "the barrier, as the rise from the reactants to the highest of them, the top and the products, in eV", "methods_and_checks": ["Plane-wave PAW DFT. rev-vdW-DF2 made the structures and vibrations, from starts that learned potentials proposed, and r²SCAN+rVV10, optB88-vdW and RPBE are single points on those structures. optB88-vdW is close kin to rev-vdW-DF2, so their agreement shows little, and RPBE has no dispersion, so it binds large fragments too weakly. A star marks what is adsorbed. Each fragment is alone in its cell on a clean face, where a film that grows is crowded and rough. Energies are electronic, with no zero-point energy unless they say so. Against 15 barriers of small molecules on Ru, Rh, Ir and NiAl, derived from measurements (three are those of functionals that match molecular beams, one of them RPBE), the mean absolute error was 0.41 eV (46% of the mean size) in rev-vdW-DF2, 0.50 (55%) in r²SCAN+rVV10, 0.35 (39%) in optB88-vdW and 0.16 (18%) in RPBE. On average rev-vdW-DF2 put the 7 from the gas 0.56 eV (77%) too low, the 5 splittings on the surface 0.29 eV (31%) too low and the 3 recombinations 0.28 eV (22%) too high. In rev-vdW-DF2, 29 differences between them of over 0.2 eV (0.87 on average) were 58% off, and 86% had the right sign. So rev-vdW-DF2 missed our pass mark (0.2 eV and 25%, with differences under 50% off and 85% right in sign). RPBE met it. Trends between faces are barely tested. No measured case had a halogen, a precursor or a large ligand, or was on Mo or a silicide. In all 26 whole reactions that were checked against tabulated enthalpies (of metal halides, carbonyls and RuO₄), all four methods put the way from the gaseous precursor to the film too far uphill, by a mean 1.6 to 1.9 eV a molecule (47% to 57% of the mean size). Their spread doesn't show this error, and how it's shared among the steps is unknown."], "members": [{"member": "Al₃Ti(110)", "note": "The Ti–C distance is already 2.88 Å in the minimum before this saddle, which is past what counts as a bond. Ti(CH3)2Cp2* is taken as it lands from the gas, with no full bond from its Ti to the slab. A form with one may be much lower, and may be the one in which it lands on another face. The top has a moment in r²SCAN+rVV10 that differs from rev-vdW-DF2's by over 2 μB, so that energy may include the slab's own magnetism. On PET-MAD the molecule broke as it landed in 21 of 112 tries, so it probably also has a faster way to split than this one.", "rev-vdW-DF2": 0.26, "r²SCAN+rVV10": 0.1, "optB88-vdW": 0.22, "RPBE": 0.22}, {"member": "C49-TiSi₂(021)", "note": "On the lowest proposed path DFT couldn't converge this step's saddle, so the barrier is only an estimate, which may be too high or too low. Ti(CH3)2Cp2* is taken as it lands from the gas, with no full bond from its Ti to the slab. A form with one may be much lower, and may be the one in which it lands on another face.", "rev-vdW-DF2": 0.3, "r²SCAN+rVV10": 0.33, "optB88-vdW": 0.3, "RPBE": 0.7}, {"member": "C54-TiSi₂(111)", "note": "Ti(CH3)2Cp2* is taken as it lands from the gas, with no full bond from its Ti to the slab. A form with one may be much lower, and may be the one in which it lands on another face. ", "rev-vdW-DF2": 0.13, "r²SCAN+rVV10": 0.08, "optB88-vdW": 0.19, "RPBE": 0.13}, {"member": "C54-TiSi₂(131)", "note": "Ti(CH3)2Cp2* is taken as it lands from the gas, with no full bond from its Ti to the slab. A form with one may be much lower, and may be the one in which it lands on another face. Ti(CH3)Cp2* has a ring that lies on the slab, and holds its Ti by only one carbon, so it's well on the way to splitting. ", "rev-vdW-DF2": 0.45, "r²SCAN+rVV10": 0.33, "optB88-vdW": 0.39, "RPBE": 0.11}, {"member": "TiN(100)", "note": "Ti(CH3)2Cp2* is taken as it lands from the gas, with no full bond from its Ti to the slab. A form with one may be much lower, and may be the one in which it lands on another face. ", "rev-vdW-DF2": 0.47, "r²SCAN+rVV10": 0.21, "optB88-vdW": 0.4, "RPBE": 0.65}, {"member": "TiSi(210)", "note": "In DFT a rough band between a minimum of the reactants and one of the products showed no saddle above both, so the top is the highest minimum on it. Ti(CH3)2Cp2* is taken as it lands from the gas, with no full bond from its Ti to the slab. A form with one may be much lower, and may be the one in which it lands on another face.", "rev-vdW-DF2": 0.48, "r²SCAN+rVV10": 0.35, "optB88-vdW": 0.44, "RPBE": 0.22}, {"member": "Ti₅Si₃(0001)", "note": "The Ti–C distance is already 2.93 Å in the minimum before this saddle, which is past what counts as a bond. Ti(CH3)2Cp2* is taken as it lands from the gas, with no full bond from its Ti to the slab. A form with one may be much lower, and may be the one in which it lands on another face. Ti(CH3)2Cp2* has no spin in r²SCAN+rVV10, which would make the slab a stronger magnet. Its energy includes rev-vdW-DF2's change with spin less the clean slab's, of -0.02 eV. Ti(CH3)2Cp2* had the program's warning on its electronic state: unconfirmed state. Ti(CH3)Cp2* has no spin in r²SCAN+rVV10, which would make the slab a stronger magnet. Its energy includes rev-vdW-DF2's change with spin less the clean slab's, of -0.02 eV. Ti(CH3)Cp2* had the program's warning on its electronic state: unconfirmed state. Ti(CH3)Cp2* has a ring that lies on the slab, and holds its Ti by only one carbon, so it's well on the way to splitting. CH3* has no spin in r²SCAN+rVV10, which would make the slab a stronger magnet. Its energy includes rev-vdW-DF2's change with spin less the clean slab's, of -0.03 eV. CH3* had the program's warning on its electronic state: unconfirmed state. The top has no spin in r²SCAN+rVV10, which would make the slab a stronger magnet. Its energy includes rev-vdW-DF2's change with spin less the clean slab's, of -0.01 eV. The top had the program's warning on its electronic state: unconfirmed state.", "rev-vdW-DF2": 0.79, "r²SCAN+rVV10": 0.9, "optB88-vdW": 0.89, "RPBE": 1.16}], "agreement": {"margin": 0.05, "all methods but RPBE": {"on_each_member's_sign": {"agree": 7, "disagree": 0}, "on_each_pair's_order": {"agree": 13, "disagree": 1, "too_close_to_tell": 7}}, "all methods": {"on_each_member's_sign": {"agree": 7, "disagree": 0}, "on_each_pair's_order": {"agree": 10, "disagree": 6, "too_close_to_tell": 5}}, "r²SCAN+rVV10 against rev-vdW-DF2": {"on_each_member's_sign": {"agree": 7, "disagree": 0}, "on_each_pair's_order": {"agree": 13, "disagree": 1, "too_close_to_tell": 7}, "mean_difference": -0.0829, "mean_absolute_difference_as_percent_of_the_mean_size": 29.9, "mean_absolute_difference_in_changes_between_members_as_percent_of_their_mean_size": 60.6}, "optB88-vdW against rev-vdW-DF2": {"on_each_member's_sign": {"agree": 7, "disagree": 0}, "on_each_pair's_order": {"agree": 16, "disagree": 0, "too_close_to_tell": 5}, "mean_difference": -0.00714, "mean_absolute_difference_as_percent_of_the_mean_size": 12.8, "mean_absolute_difference_in_changes_between_members_as_percent_of_their_mean_size": 30.5}, "RPBE against rev-vdW-DF2": {"on_each_member's_sign": {"agree": 7, "disagree": 0}, "on_each_pair's_order": {"agree": 11, "disagree": 3, "too_close_to_tell": 7}, "mean_difference": 0.0443, "mean_absolute_difference_as_percent_of_the_mean_size": 55.2, "mean_absolute_difference_in_changes_between_members_as_percent_of_their_mean_size": 142.9}}}]}